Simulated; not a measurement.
{"formula": "CuIn2PS2", "space_group": "I-4m2", "property": "point defect", "of": {"defect": "S vacancy"}, "method": {"name": "HSE06 supercell at one k-point, with the atoms held where r²SCAN left them after a search in PBEsol, and corrected for its size", "program": "VASP 6.6.1, with our DFT code for the band gap and the permittivities, and pydefect 0.10.1 for the correction", "known_error": "Seven anion vacancies' levels were 0.5 eV from measured ones on average."}, "notes": ["The remaining notes are on the crystal's structure and ground state.", "r²SCAN puts Cu's and Ag's filled d levels too high, so such a compound's gap is typically 0.6 to 1.1 eV too narrow, and can close."], "caution": "Some of these results are doubtful; see the notes after them.", "structure": {"cell": {"a": 4.039, "c": 16.707}, "sites": [["Cu", "2a", 0, 0, 0], ["In", "4e", 0, 0, 0.3409], ["P", "2c", 0, 0.5, 0.25], ["S", "4f", 0, 0.5, 0.5699]], "relaxed_in": "r²SCAN", "starting_structure": "a calculated one, made by putting other elements into a structure from the Materials Project or the Crystallography Open Database and relaxing it with the learned potential PET-OMat"}, "values": {"host_band_gap_eV": 0.98, "stable_charges": [0], "transition_levels": []}, "ground_state": {"method": "r²SCAN", "program": "our DFT code", "energy_above_hull_meV_per_atom": 16, "magnetic_order": "none"}, "notes_on_the_results": {"notes": ["Charges from +2 to −2 were calculated, in a supercell of 54 atoms whose images lie 12.0 Å apart. There, at one mean-value k-point, away from Γ, VASP relaxed twelve defect structures with PBEsol, and then, with r²SCAN, the best at each charge that the defect held. A relaxation stops, often at its first step in the second functional, once it is predicted to gain under 4 meV more in the first or 8 meV in the second, and that gain is counted. One that runs out of steps may have up to 50 meV left. The size correction (after Kumagai and Oba) uses a static permittivity of 11.1 to 11.8 by axis, from our DFT code's perturbation theory with r²SCAN. That functional gives this crystal a direct gap of only 0.22 eV, so the permittivity is a rough one, from a coarse k-mesh that avoids the points of high symmetry.", "VASP then ran HSE06 on three of the defect's structures and on the perfect cell, with the atoms held. Those are the states that were stable in r²SCAN or might become so, and the hybrid hasn't tested any other charge. The valence-band top is the perfect cell's highest level, moved by r²SCAN's step from its k-point to the true top, and the gap of 1.0 eV is HSE06's by our DFT code.", "The defect is neutral at every Fermi level, with no level found in the gap. No positive state was found to be stable in the gap. No negative state was found to be stable in the gap (though the crossing (0/−1) lies only 0.12 eV inside the conduction band).", "Counting from the valence-band top, the study from r²SCAN's energies, in the same gap, has (0/−1) not settled.", "At a charge of 0, its 2 nearest Cu (at first 2.33 Å away) move about 0.6 Å outwards, and its 2 nearest In (at first 2.51 Å away) move about 0.45 Å inwards."]}, "run_times": {"this_property": ["Our DFT code, r²SCAN single point (6 atoms, 64 k-points): 7 s on 4 vCPUs (AMD EPYC).", "Our DFT code, HSE06 single point with band energies, 2 runs (6 atoms, 147 k-points): 39 s (bands at 1 k-point) and 53 s (bands at 3 k-points) on 16 vCPUs (AMD EPYC).", "Our DFT code, HSE06 single point (6 atoms, 147 k-points): 48 s on 16 vCPUs (Intel Xeon).", "Our DFT code, r²SCAN single point with band energies (6 atoms, 147 k-points, bands at 4 k-points): 7 s on 4 vCPUs (AMD EPYC).", "Our DFT code, r²SCAN DFPT permittivity and Born charges with their ground state (6 atoms, 64 k-points): 2.6 min on 4 vCPUs (AMD EPYC).", "Our DFT code, r²SCAN DFPT Γ-point phonons with their ground state (6 atoms, 64 k-points): 11 min on 4 vCPUs (AMD EPYC).", "pydefect, finite-size charge corrections, 13 runs: 2 to 3 s each on 4 vCPUs, summing to 33 s.", "Its runs, timed or not, include those on the perfect crystal, and the semilocal search for the defect's structures."]}}